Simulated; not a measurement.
{"formula": "CaGe4O9", "space_group": "C2", "property": "point defect", "of": {"defect": "Ge on Ca's site"}, "method": {"name": "HSE06 supercell at one k-point, with the atoms held where r²SCAN left them after a search in PBEsol, and corrected for its size", "program": "VASP 6.6.1, with our DFT code for the band gap and the permittivities, and pydefect 0.10.1 for the correction", "known_error": "This sort of defect wasn't checked systematically, but donors' levels deeper than 0.1 eV were 0.3 eV from measured ones on average, and anion vacancies' 0.5 eV."}, "notes": ["Charges from +2 to 0 were calculated, in a supercell of 70 atoms whose images lie 10.1 Å apart. There, at one mean-value k-point, away from Γ, VASP relaxed 13 defect structures with PBEsol, and then, with r²SCAN, the best at each charge that the defect held. A relaxation stops, often at its first step in the second functional, once it is predicted to gain under 4 meV more in the first or 8 meV in the second, and that gain is counted. One that runs out of steps may have up to 50 meV left. The size correction (after Kumagai and Oba) uses a static permittivity of 11.2 to 12.0 by axis.", "Only the nearest neighbours are listed, so longer bonds may be left out.", "The remaining notes are on the crystal's structure and ground state.", "The gap in r²SCAN is typically 20 to 30% too narrow, by our tests."], "caution": "Some of these results are doubtful; see the notes after them.", "structure": {"cell": {"a": 7.208, "b": 11.119, "c": 4.715, "beta": 116.13}, "sites": [["Ca", "2a", 0, 0, 0], ["Ge", "2a", 0, 0.6865, 0], ["Ge", "2b", 0, 0.5105, 0.5], ["Ge", "4c", 0.2249, 0.286, 0.3173], ["O", "2a", 0, 0.2295, 0], ["O", "4c", 0.1051, 0.8168, 0.8467], ["O", "4c", 0.1441, 0.5718, 0.8755], ["O", "4c", 0.2017, 0.4211, 0.4918], ["O", "4c", 0.2218, 0.6731, 0.4023]], "relaxed_in": "r²SCAN", "starting_structure": "a calculated one from the Open Quantum Materials Database"}, "values": {"host_band_gap_eV": 5.17, "stable_charges": null, "transition_levels": [{"charges": "+2/0", "above_valence_band_eV": 1.87, "below_conduction_band_eV": 3.3}]}, "ground_state": {"method": "r²SCAN", "program": "our DFT code", "energy_above_hull_meV_per_atom": 27, "magnetic_order": "none"}, "notes_on_the_results": {"notes": ["VASP then ran HSE06 on three of the defect's structures and on the perfect cell, with the atoms held. Those are the states that were stable in r²SCAN or might become so, and the hybrid hasn't tested any other charge. The valence-band top is the perfect cell's highest level, moved by r²SCAN's step from its k-point to the true top, and the gap of 5.2 eV is HSE06's by our DFT code.", "The study in r²SCAN has these doubts. A separate search, for the crystal's doping limits, found this defect lower, with a formation energy at the valence-band top of −2.84 eV at a charge of +3. So which charges are stable isn't settled, nor is any level or energy that this undercuts. The hybrid ran only on its structures, so a level beside a charge of +3 isn't settled here either.", "As the Fermi level rises through the gap, the defect's charge seems to go from +2 to 0. (+2/0) lies 1.87 eV above the valence-band top and 3.30 eV below the conduction-band bottom. It takes more than one electron at once (negative U), and there the charge +1 lies 0.12 eV higher. No negative state was found to be stable in the gap.", "Counting from the valence-band top, the study from r²SCAN's energies, in the same gap, has (+2/+1) at 1.82 eV; (+1/0) at 1.84 eV.", "At a charge of +2, it has 4 O at 1.78 to 1.83 Å, where Ca had 7 O at 2.39 to 2.57 Å (of which 3 O are now 3.29 to 3.64 Å away), and lies 1.3 Å off the site. At a charge of 0, it has 5 O at 2.03 to 2.59 Å, where Ca had 7 O at 2.39 to 2.57 Å (of which 2 O are now 2.78 to 3.05 Å away), and lies 0.4 Å off the site.", "No run was made at a negative charge, since the search stops where PBEsol shows no level of the defect's own for more electrons, so such a state isn't ruled out.", "HSE06 often makes so wide a gap too narrow, by a few tenths of an eV or, in the widest, by over 2 eV, so levels may lie further from one edge or both than is given, and one just inside the true gap may be missed."]}, "run_times": {"this_property": ["Our DFT code, r²SCAN single point (14 atoms, 60 k-points): 13 s on 4 vCPUs (AMD EPYC).", "Our DFT code, HSE06 single point with band energies (14 atoms, 36 k-points, bands at 3 k-points): 48 s on 16 vCPUs (AMD EPYC).", "Our DFT code, r²SCAN single point with band energies (14 atoms, 105 k-points, bands at 4 k-points): 20 s on 4 vCPUs (AMD EPYC).", "Our DFT code, r²SCAN DFPT Γ-point phonons, permittivity and Born charges with their ground state (14 atoms, 60 k-points, further k-points of its own for the field's response): 36 s on 16 vCPUs (AMD EPYC).", "pydefect, finite-size charge corrections, 11 runs: 2 to 3 s each on 4 vCPUs (AMD EPYC), summing to 24 s.", "Its runs, timed or not, include those on the perfect crystal, and the semilocal search for the defect's structures."]}}